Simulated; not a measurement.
{"formula": "FeOCl", "space_group": "Pmmn", "property": "the gap and the moments in a hybrid functional", "method": {"name": "a hybrid functional, starting from the crystal as relaxed in r²SCAN+U+rVV10 (U = 2.5 eV on Fe)", "program": "dft", "settings": {"hybrid": "r2SCANh"}, "run_in": "r²SCANh", "as_run": ["The DFT code calculated the crystal as relaxed in r²SCAN+U+rVV10, with no atom moved and in its magnetic order, in r²SCANh, which has 10% exact exchange at every range, with the rest of exchange and correlation from r²SCAN."], "in_general": "Bands and any moments are made self-consistent in the hybrid from the ground state's magnetic order, with atoms held and without spin–orbit coupling. The less a crystal screens, the more exact exchange it needs. In our tests against 125 nonmagnetic solids' measured gaps, HSE06 was mostly nearer where PBE0 gave under 5 eV, which averaged 0.5 too wide. PBE0 was nearer above. Beyond 6.5 eV both fell short. The DFT code gives the levels and the moments, and our own scripts find the band edges among them."}, "values": {"band_gap_by_r²SCANh_in_eV": 2.52}, "structure": {"origin_choice": 2, "cell": {"a": 3.297, "b": 3.779, "c": 7.9}, "sites": [["Fe", "2a", 0.25, 0.25, 0.1155], ["O", "2b", 0.25, 0.75, 0.048], ["Cl", "2b", 0.25, 0.75, 0.668]], "relaxed_in": "r²SCAN+U+rVV10 (U = 2.5 eV on Fe)", "starting_structure": "a measured one from the Crystallography Open Database"}, "notes_on_the_results": {"notes": ["The DFT code calculated the crystal as relaxed in r²SCAN+U+rVV10, with no atom moved and in its magnetic order, in r²SCANh, which has 10% exact exchange at every range, with the rest of exchange and correlation from r²SCAN.", "Band gap (r²SCANh): 2.52 eV, indirect. The least direct gap is 2.53 eV. That is in the zone of the magnetic cell, which is twice as large as the crystal's primitive cell and folds its bands. r²SCAN+U+rVV10's own gap is 2.14 eV, and its least direct gap is 2.16 eV.", "Moments in r²SCANh: Fe 3.89 (3.89 before), O 0.19 (0.18 before), Cl 0.19 (0.18 before) μB, with a net moment of 0.00 μB per formula unit."]}, "run_times": {"this_calculation": ["r²SCANh single point with band energies (12 atoms, 32 k-points, bands at 3 k-points, spin-polarised): 3.6 min on 16 vCPUs (AMD EPYC).", "PBEsol+U single point (12 atoms, 12 k-points, spin-polarised): 10 s on 4 vCPUs (AMD EPYC).", "r²SCANh single point (12 atoms, 32 k-points, spin-polarised): 63 s on 16 vCPUs (AMD EPYC).", "Together these used 75 vCPU-minutes."]}}